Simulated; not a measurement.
{"formula": "RbK2OsO4", "space_group": "I-4m2", "property": "magnetic ground state among collinear orders", "method": {"name": "r²SCAN", "program": "dft", "known_error": "On insulators without a U in our tests, it told rightly whether a magnet has a net moment or is an antiferromagnet in 124 of 135, missed measured ordered moments by 0.4 μB on average, and gave an order to 9 of 22 that really have none. Its competing phases and elements may have used any of our builds. Put on one zero, their energies agreed within 0.13 meV per atom in nine of ten, but about one magnetic run in fifty ended in another state."}, "notes": ["The moments are spins alone, and a site's is that within a sphere whose radius is about 0.4 of its atom's shortest bond. That holds only a third to three quarters of a 4d or 5d ion's spin.", "The values with spin–orbit coupling rest on a further run, with no atom moved and the spins started along c. All the others leave it out.", "The magnetic orders were compared without spin–orbit coupling, which is strong on Os, and can change which is lowest."], "caution": "Some of these results are doubtful; see the notes after them.", "values": {"magnetic_order": "antiferromagnetic", "kind_of_order_is_decided_in_this_method": false, "net_moment_μB_per_formula_unit": 0.0, "site_moments_μB": {"Os": [0.33, -0.33], "O": [0.21, -0.21, 0.03, -0.03]}, "with_spin_orbit": {"sizes_of_spin_moments_μB": {"Os": 0.32, "O": {"from": 0.02, "to": 0.2}}}, "without_it_on_the_same_k_points": {"sizes_of_spin_moments_μB": {"Os": 0.33, "O": {"from": 0.03, "to": 0.21}}}, "list_of_orders_from_another_structure_or_filling": [{"order": "the ground state's order (spins opposed in all of the Os–Os pairs at 5.77 Å and none at 5.84 Å)", "energy_meV_per_magnetic_atom": -0.5}, {"order": "parallel spins", "energy_meV_per_magnetic_atom": 0}, {"order": "spins opposed in half of the Os–Os pairs at 5.77 Å and half at 5.84 Å", "energy_meV_per_magnetic_atom": 0.1}, {"order": "spins opposed in all of the Os–Os pairs at 5.77 Å and all at 5.84 Å", "energy_meV_per_magnetic_atom": 0.8}]}, "structure": {"cell": {"a": 6.359, "c": 7.345}, "sites": [["Rb", "2a", 0, 0, 0], ["K", "2b", 0, 0, 0.5], ["K", "2c", 0, 0.5, 0.25], ["Os", "2d", 0, 0.5, 0.75], ["O", "8h", 0.2957, 0.7957, 0.25]], "relaxed_in": "r²SCAN", "starting_structure": "a calculated one from the Alexandria database"}, "ground_state": {"method": "r²SCAN", "program": "dft", "energy_above_hull_meV_per_atom": 11}, "notes_on_the_results": {"notes": ["By their coarse meshes of k-points, the list's energies can be several meV off.", "The runs in the list of orders had another structure, spin state or filling of the orbitals than the ground state, so their energies don't measure the coupling of its spins.", "The magnetic order is undecided, since the lowest states are too close to rank with confidence. One of them has a net moment of 1.0 μB per formula unit, and the values are for another. Spins are opposed in half of the Os–Os pairs at 5.81 Å and in all at 6.36 Å. The spins form alternating (110) layers, 4.5 Å apart.", "This is the lowest state found from 13 collinear starts. The list's distances and energies, per Os, are from rougher runs with fewer k-points, on one structure close to the final one. With the two compared states relaxed and with the full k-points, this state lies 0.5 meV per Os below parallel spins. The gap depends on the order: in r²SCAN and on the same k-points, another state, with a net moment of 1.0 μB per formula unit, has a gap that is 0.09 eV narrower. The list leaves out further states, from +0.9 up.", "Parallel spins gain 99 meV per Os on leaving the crystal's symmetry, under which the electrons share a degenerate level's orbitals equally. That comes from filling some of those orbitals rather than others, together with the distortion, and mostly from the filling if the atoms hardly move. The comparison of the orders allows for it.", "A distortion to a lower symmetry strains the crystal by up to 0.9% and shifts atoms by up to 0.03 Å, which is averaged out in the structure that is given. Before that averaging, Os has 4 O (2 at 1.79 and 2 at 1.88 Å).", "Without a U, the gap in r²SCAN of a compound with moments on an open d shell can be several times too narrow."]}}